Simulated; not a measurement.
{"formula": "CuU3O10", "space_group": "P-1", "property": "relaxed structure and formation energy", "method": {"name": "r²SCAN", "program": "dft", "known_error": "On compounds of Pa to Cm in our tests, with or without rVV10, it missed over 50 measured formation enthalpies by 0.07 to 0.08 eV per atom and 147 volumes by 2.2% on average."}, "notes": ["A learned potential took the relaxation's first steps, and DFT finished it. No distortion of lower symmetry was looked for, except any that an order of spins or orbitals brings, so the crystal may be unstable against one.", "The values with spin–orbit coupling rest on a further run, with no atom moved and the spins started along c. All the others leave it out. With Pa to Cm we haven't tested the coupling's effect on the formation energy against measurement, and it can differ much between functionals and between programs.", "The hull is built from a list of measured and predicted phases of these elements, in the same method. Most of those were relaxed by a learned potential and then loosely by DFT, which in a few left the potential's cell as it was.", "In our tests the cohesive energies of 22 transition metals missed by 0.4 eV per atom on average, and a compound carries its elements' errors in proportion.", "In our tests the cohesive energies of Th to Cm missed by up to 1 eV per atom.", "A label such as U1 counts that element's sites, in the structure's order.", "The formation energy is relative to fcc Cu, α-U and O₂ molecules.", "Our list of phases has no other structure of this formula, so none was compared.", "Uranium has no stable isotope, so this crystal is radioactive.", "Its gap is called direct or indirect in the zone of the magnetic cell, which is twice as large as the crystal's primitive cell and folds its bands.", "With spin–orbit coupling a gap in r²SCAN is usually too narrow, so it needn't be nearer the real one than the gap without.", "r²SCAN can choose the wrong magnetic order, or give one to a crystal that really has none."], "caution": "Some of these results are doubtful; see the notes after them.", "structure": {"cell": {"a": 5.608, "b": 5.62, "c": 7.59, "alpha": 71.04, "beta": 69.92, "gamma": 70.61}, "sites": [["Cu", "1a", 0, 0, 0], ["U", "1b", 0, 0, 0.5], ["U", "2i", 0.4547, 0.5445, 0.7701], ["O", "2i", 0.0821, 0.9274, 0.7492], ["O", "2i", 0.2392, 0.3296, 0.8619], ["O", "2i", 0.2909, 0.6869, 0.4689], ["O", "2i", 0.3141, 0.2346, 0.3521], ["O", "2i", 0.3061, 0.7019, 0.0363]], "relaxed_in": "r²SCAN", "before_relaxation": {"source": "a calculated one from the Materials Project", "space_group": "P-1", "cell": {"a": 5.633, "b": 5.67, "c": 7.607, "alpha": 71.08, "beta": 69.65, "gamma": 71.03}, "sites": [["Cu", "1a", 0, 0, 0], ["U", "1b", 0, 0, 0.5], ["U", "2i", 0.4535, 0.5423, 0.7696], ["O", "2i", 0.0821, 0.921, 0.7513], ["O", "2i", 0.2331, 0.3259, 0.8598], ["O", "2i", 0.2958, 0.69, 0.465], ["O", "2i", 0.3068, 0.238, 0.3574], ["O", "2i", 0.3136, 0.701, 0.035]]}}, "values": {"formation_energy_eV_per_atom": -2.887, "energy_above_hull_meV_per_atom": 0, "cohesive_energy_eV_per_atom": 6.37, "band_gap_eV": 1.23, "gap_is_direct": false, "least_direct_gap_eV": 1.26, "density_g_per_cm3": 7.56, "volume_Å3_per_atom": 14.7, "magnetic_order": "antiferromagnetic", "kind_of_order_is_decided_in_this_method": true, "net_moment_μB_per_formula_unit": 0.0, "formation_energy_with_spin_orbit_eV_per_atom": -2.925, "band_gap_with_spin_orbit_eV": 1.07, "dimensions_of_bonding": 3, "is_polar": false, "nearest_neighbours_Å": {"U–O": 1.8, "Cu–O": 1.94}, "neighbours": {"Cu": "6 O (2 at 1.94, 2 at 1.99 and 2 at 2.40 Å) [CuO₆ octahedron, uneven bonds, angles 84 to 96°]", "U1": "6 O (4 at 1.98 and 2 at 2.31 Å) [UO₆ octahedron, uneven bonds, angles 83 to 97°]", "U2": "7 O (2 at 1.80 to 1.89 and 5 at 2.16 to 2.54 Å, the nearest two 174° apart) [distorted UO₇ pentagonal bipyramid]", "O1": "1 Cu at 1.94 Å and 2 U at 1.98 and 2.46 Å", "O2": "1 U at 1.80 Å and 1 Cu at 2.40 Å", "O3": "3 U (1 at 1.98, 1 at 2.35 and 1 at 2.54 Å)", "O4": "2 U at 1.89 and 2.31 Å (175° apart)", "O5": "1 Cu at 1.99 Å and 2 U at 2.16 and 2.25 Å"}, "shortest_distances_of_other_pairs_Å": {"Cu–U": 3.41, "U–U": 3.55}, "lowest_mixture_of_other_formulas": [{"formula": "UO3", "space_group": "I4/mmm", "share_of_atoms": 0.857, "formation_energy_eV_per_atom": -3.24, "structure_is_from": "our own calculations"}, {"formula": "CuO", "space_group": "C2/c", "share_of_atoms": 0.143, "formation_energy_eV_per_atom": -0.771, "structure_is_from": "the Materials Project"}], "energy_above_that_mixture_meV_per_atom": 0}, "notes_on_the_results": {"notes": ["Through its 6 O, Cu shares edges with 2 U, and corners with 6 U. Through its 6 O, U1 shares edges with 2 U, and corners with 2 Cu and 4 U (U–O–U 139 to 175°). Through its 7 O, U2 shares edges with 1 Cu and 3 U, and corners with 2 Cu and 2 U.", "The relaxed crystal is itself among the listed phases, one from the Materials Project, and the Materials Project or the COD lists a sample in its space group.", "Without a U, the gap in r²SCAN of a compound with moments on an open d shell can be several times too narrow."]}, "run_times": {"relaxation_and_ground_state": ["r²SCAN single point, 5 runs (14 atoms, 48 k-points): from 23 s (light settings) to 62 s (spin-polarised) on 4 vCPUs (AMD EPYC), summing to 3.0 min.", "r²SCAN single point, 10 runs (spin-polarised): from 12 s (14 atoms, 60 k-points, light settings) to 1.9 min (28 atoms, 112 k-points) on 16 vCPUs (AMD EPYC), summing to 5.6 min.", "r²SCAN relaxation (14 atoms, 48 k-points, spin-polarised, 8 steps): 83 s on 16 vCPUs (AMD EPYC).", "r²SCAN single point with band energies, 4 runs (28 atoms, spin-polarised): from 45 s (18 k-points, bands at 11 k-points) to 3.1 min (112 k-points, bands at 83 k-points) on 16 vCPUs (AMD EPYC), summing to 8.4 min.", "r²SCAN+SOC single point with band energies, 2 runs (28 atoms, 18 k-points): 5.0 min (bands at 11 k-points) and 40 min (with a search for the band edges over many further k-points) on 16 vCPUs (AMD EPYC).", "Together these used 16 vCPU-hours."]}}